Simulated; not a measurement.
{"formula": "Fe2Ni9Ga", "space_group": "P4/mmm", "property": "magnetic moments under pressure", "method": {"name": "r²SCAN, from cells of slightly less and more volume with the shape and atoms relaxed, at 0 K", "program": "dft", "known_error": "In our tests of r²SCAN on three strongly magnetic metals, the net moment's fall with pressure was within 12% of the measured one in two of them, but three times too small in YFe₂, and in 29 crystals whose d ln m/d ln V was 1 or more, another meta-GGA found no magnetic order in half, and typically differed by a factor of two in the rest."}, "notes": ["The remaining notes are on the crystal's structure and ground state.", "r²SCAN can give a metal moments that are too large, or that the real one lacks, and can choose the wrong order."], "structure": {"cell": {"a": 3.524, "c": 10.558}, "sites": [["Fe", "2g", 0, 0, 0.3335], ["Ni", "1c", 0.5, 0.5, 0], ["Ni", "2e", 0, 0.5, 0.5], ["Ni", "2h", 0.5, 0.5, 0.3344], ["Ni", "4i", 0, 0.5, 0.1701], ["Ga", "1a", 0, 0, 0]], "relaxed_in": "r²SCAN", "starting_structure": "a calculated one from the Alexandria database"}, "values": {"log_moment_slope_with_log_volume": 0.6, "hydrostatic_bulk_modulus_GPa": 206}, "ground_state": {"method": "r²SCAN", "program": "dft", "energy_above_hull_meV_per_atom": 0, "magnetic_order": "ferromagnetic"}, "notes_on_the_results": {"notes": ["With 2% less and more volume (steps of 0.02 in ln V), and the shape and atoms relaxed, in the same magnetic order, the pressure changes by +4.32 and −3.93 GPa, which is a bulk modulus of 206 GPa. Each 1% of volume changes a by 0.33% and c by 0.35%.", "The integral of the spin density's size, which is 1.17 μB per atom, changes by −1.23% when squeezed and by +1.18% when stretched, so d ln m/d ln V is 0.60. The net moment changes by −0.118 and +0.110 μB per formula unit."]}, "run_times": {"this_property": ["r²SCAN relaxation in a fixed cell, 7 runs (12 atoms, 726 k-points, spin-polarised): from 15 s to 28 s (both of those: 1 step) on 16 vCPUs, summing to 2.6 min."]}}